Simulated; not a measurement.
{"formula": "Ti5In4Ga", "space_group": "P4/mmm", "property": "magnetic moments under pressure", "method": {"name": "r²SCAN, from cells of slightly less and more volume with the shape and atoms relaxed, at 0 K", "program": "dft", "known_error": "In our tests of r²SCAN on three strongly magnetic metals, the net moment's fall with pressure was within 12% of the measured one in two of them, but three times too small in YFe₂, and in 29 crystals whose d ln m/d ln V was 1 or more, another meta-GGA found no magnetic order in half, and typically differed by a factor of two in the rest."}, "notes": ["The remaining notes are on the crystal's structure and ground state.", "r²SCAN can give a metal moments that are too large, or that the real one lacks, and can choose the wrong order."], "caution": "The crystal's structure or ground state is in some doubt; see the notes after the results.", "structure": {"cell": {"a": 2.944, "c": 21.255}, "sites": [["Ti", "1a", 0, 0, 0], ["Ti", "2g", 0, 0, 0.2063], ["Ti", "2g", 0, 0, 0.4142], ["In", "2h", 0.5, 0.5, 0.1031], ["In", "2h", 0.5, 0.5, 0.3101], ["Ga", "1d", 0.5, 0.5, 0.5]], "relaxed_in": "r²SCAN", "starting_structure": "a calculated one from the Alexandria database"}, "values": {"log_moment_slope_with_log_volume": 2.86, "hydrostatic_bulk_modulus_GPa": 99.9}, "ground_state": {"method": "r²SCAN", "program": "dft", "energy_above_hull_meV_per_atom": 15, "magnetic_order": "antiferromagnetic"}, "notes_on_the_results": {"notes": ["With 2% less and more volume (steps of 0.02 in ln V), and the shape and atoms relaxed, in the same magnetic order, the pressure changes by +2.07 and −1.93 GPa, which is a bulk modulus of 99.9 GPa. Each 1% of volume changes a by 0.31% and c by 0.39%.", "The integral of the spin density's size, which is 0.34 μB per atom, changes by −6.66% when squeezed and by +4.76% when stretched, so d ln m/d ln V is 2.86.", "The remaining notes are on the crystal's structure and ground state.", "In its magnetic order, a distortion strains the crystal by up to 0.5%, which is averaged out in the structure that is given."]}, "run_times": {"this_property": ["r²SCAN relaxation in a fixed cell, 8 runs (20 atoms, 252 k-points, spin-polarised): from 34 s (1 step) to 95 s (3 steps) on 16 vCPUs (AMD EPYC), summing to 8.4 min."]}}